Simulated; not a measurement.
{"formula": "Ni2(SeO3)(SeO4)", "space_group": "Cm", "property": "spontaneous polarisation and its reversal", "method": {"name": "r²SCAN+U+rVV10 (U = 2.4 eV on Ni), by the Berry phase along a path from a relaxed non-polar structure, at 0 K", "program": "The DFT code, with our own scripts for that structure, the path, the branch and the barrier", "known_error": "In our tests on 22 ferroelectric phases, the polarisation at 0 K was typically 28% from the one measured at finite temperature and usually too high, by half or more in all five with barriers under 5 meV per atom. At worst it was 6.6 times the measured one in SrBi₂Ta₂O₉ and 3.5 times in Sn₂P₂S₆, or 1.9 and 2.3 times other published values, which we took up only after seeing those misses. No measurement tests the barrier or the field."}, "notes": ["The polarisation by this route is the change from the reference, a non-polar structure halfway to the reversed crystal, on the one branch that the Berry phase follows over 9 points of a path from there to the crystal, which are interpolated and not relaxed. It is the charge that this route carries, and one that moves other atoms, or turns whole molecules, can give another size or the opposite sign.", "The components add as vectors along the cell's oblique axes, and so aren't projections.", "The reference was relaxed with its symmetry held, and is given with its own axes, origin and order of sites.", "The reference is the top of the path. Another route could be easier.", "The search went on to far references, which take a large shear, or a shift of over 1.2 Å for some atom or 0.56 Å as a root mean square.", "Of six far references that were found, DFT was given only the one that a learned potential, PET-OMat, chose after relaxing each itself. No value here is the potential's.", "References were sought only in the crystal's primitive cell. An antipolar order that needs a larger cell wasn't tried, and could lie far lower, even below the crystal.", "The remaining notes are on the crystal's structure and ground state.", "In our tests on oxides of divalent Mn or Ni, the gap in r²SCAN with a U was mostly too narrow, by up to 1.8 eV.", "r²SCAN+U+rVV10 can choose the wrong magnetic order, or give one to a crystal that really has none."], "caution": "Some of these results are doubtful; see the notes after them.", "values": {"spontaneous_polarisation_μC_per_cm2": null, "switching_barrier_upper_bound_meV_per_atom": 113, "polar_well_depth_upper_bound_meV_per_atom": 113, "ideal_switching_field_upper_bound_MV_per_cm": null, "polarisation_by_this_route_μC_per_cm2": 15.1, "its_components_along_the_axes_μC_per_cm2": {"a": 4.6, "c": 14.7}, "quanta_between_branches_μC_per_cm2": {"a": 54.4, "c": 65.5}, "shifts_along_the_polarisation_Å": {"Ni": 0.03, "Se1": -0.23, "Se2": 0.3, "O1": 0.18, "O2": 0.25, "O3": -0.37, "O4": 0.01, "O5": -0.04}, "reference_band_gap_eV": 1.09, "reference_energy_above_the_crystal_meV_per_atom": 113, "reference_structure": {"space_group": "C2/m", "cell": {"a": 5.984, "b": 8.562, "c": 5.941, "beta": 90.08}, "sites": [["Ni", "4g", 0, 0.3168, 0], ["Se", "4i", 0.2536, 0, 0.3186], ["O", "2c", 0, 0, 0.5], ["O", "4i", 0.4613, 0, 0.7611], ["O", "8j", 0.1993, 0.1616, 0.1636]]}}, "structure": {"cell": {"a": 5.786, "b": 8.47, "c": 6.969, "beta": 94.07}, "sites": [["Ni", "4b", 0, 0.1882, 0], ["Se", "2a", 0.2399, 0, 0.2815], ["Se", "2a", 0.755, 0, 0.7218], ["O", "2a", 0.041, 0, 0.7846], ["O", "2a", 0.6744, 0, 0.498], ["O", "2a", 0.9586, 0, 0.1792], ["O", "4b", 0.1822, 0.3361, 0.8378], ["O", "4b", 0.3143, 0.1614, 0.1509]], "relaxed_in": "r²SCAN+U+rVV10 (U = 2.4 eV on Ni)", "starting_structure": "a calculated one from the Alexandria database"}, "ground_state": {"method": "r²SCAN+U+rVV10", "program": "dft", "energy_above_hull_meV_per_atom": 147, "magnetic_order": "antiferromagnetic"}, "notes_on_the_results": {"notes": ["The polarisation is given as this route's and not as the crystal's, since the route carries so little charge for its barrier that a field is unlikely to drive it.", "The shifts of the crystal's sites run from the reference to the crystal, and are measured from the mean of the O atoms. The largest shift in any direction is 0.87 Å, of O.", "No switching field is given, since the polarisation, as interpolated over 8 even steps, grows only slowly along part of the path, or falls there.", "The path has a gap at every point that was calculated.", "A far one, in space group P-1, lies 203 meV per atom above the crystal. It gives no polarisation, since its moments aren't the crystal's."]}, "run_times": {"this_property": ["r²SCAN+U+rVV10 relaxation, 4 runs (11 atoms, spin-polarised): from 11 s (60 k-points, 2 steps) to 79 s (60 k-points, 17 steps) on 16 vCPUs (Intel Xeon), summing to 2.2 min.", "r²SCAN+U+rVV10 single point, 2 runs (11 atoms, spin-polarised): 24 s (280 k-points) and 27 s (252 k-points) on 16 vCPUs (Intel Xeon).", "r²SCAN+U+rVV10 single point with band energies, 5 runs (11 atoms, spin-polarised): from 22 s (252 k-points, bands at 5 k-points) to 49 s (280 k-points, bands at 437 k-points) on 16 vCPUs (Intel Xeon), summing to 2.9 min.", "r²SCAN+U+rVV10 single point with Berry-phase polarisation, 10 runs (11 atoms, 180 k-points, spin-polarised): 23 to 48 s each on 16 vCPUs (Intel Xeon), summing to 5.5 min.", "The learned potential PET-OMat, screening of polarisation-switching paths (11 atoms, 6 paths): 40 s on 4 vCPUs (AMD EPYC).", "Together these used 3.1 vCPU-hours."]}}